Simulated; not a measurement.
{"formula": "Pb(N3)Cl", "space_group": "P2_1/m", "property": "band gap", "method": {"name": "HSE06, without phonons or spin–orbit coupling, but for the values that name the coupling", "program": "dft", "known_error": "In our tests on ten halides of Tl or Pb, HSE06 without spin–orbit coupling missed the measured gap by 0.3 eV on average, either way."}, "notes": ["HSE06's band edges were sought on its k-mesh, at points where the ground state's bands lie at or near their edges, and where its own levels pointed to a narrower gap. So a place that symmetry doesn't fix is usually taken from those bands, and is only rough.", "The change that spin–orbit coupling makes to the gap is from HSE06 made self-consistent with it.", "In our tests on five halides of Tl or Pb, HSE06's gap with the coupling was 0.4 to 1.0 eV narrower than the measured one.", "Coordinates of k are in the reciprocal axes of the conventional cell.", "The remaining notes are on the crystal's structure and ground state.", "r²SCAN makes azides too stable beside N₂. So an azide can seem stable though the real one would release energy by giving off N₂."], "structure": {"cell": {"a": 5.416, "b": 4.248, "c": 7.599, "beta": 100.84}, "sites": [["Pb", "2e", 0.1668, 0.25, 0.2641], ["N", "2e", 0.1288, 0.25, 0.8777], ["N", "2e", 0.3435, 0.25, 0.8645], ["N", "2e", 0.5552, 0.25, 0.8555], ["Cl", "2e", 0.7384, 0.25, 0.4512]], "relaxed_in": "r²SCAN", "starting_structure": "a calculated one from the Open Quantum Materials Database"}, "values": {"band_gap_eV": 3.83, "gap_type": "indirect, but nearly direct", "valence_top_at": "near k = (0.5, 0.42, −0.47)", "conduction_bottom_at": "near k = (0, 0.14, 0.5)", "least_direct_gap_eV": 3.84, "least_direct_gap_at": "near k = (0.5, 0.44, −0.45)", "band_gap_with_spin_orbit_eV": 3.16, "gap_type_with_spin_orbit": "indirect", "least_direct_gap_with_spin_orbit_eV": 3.48}, "ground_state": {"method": "r²SCAN", "program": "dft", "energy_above_hull_meV_per_atom": 293, "band_gap_eV": 3.24, "band_gap_with_spin_orbit_eV": 2.6, "magnetic_order": "none"}, "run_times": {"this_property": ["HSE06 single point with band energies, 2 runs (10 atoms, bands at 5 k-points): 7 s (24 k-points) and 12 s (36 k-points) on 16 vCPUs (AMD EPYC).", "HSE06+SOC single point with band energies (10 atoms, 24 k-points, bands at 5 k-points): 56 s on 16 vCPUs (AMD EPYC).", "Together these used 20 vCPU-minutes."]}}